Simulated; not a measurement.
{"formula": "Rb2CeAg2Se4", "space_group": "C2/m", "property": "spin–orbit splittings at the band edges", "method": {"name": "r²SCAN with spin–orbit coupling", "program": "dft", "known_error": "In our tests on 11 semiconductors with no atom heavier than tellurium, r²SCAN's split-off energies were typically 5% under the measured ones (in Carrier and Wei, arXiv:cond-mat/0403409), while its gaps are usually too narrow, and its spin splittings have had only one test against measurement (Sakano et al., arXiv:1205.3005)."}, "notes": ["The bands, and so the gap, were made self-consistent with spin–orbit coupling, with no atom moved.", "The crystal has an inversion, which with time reversal keeps every level twofold, so no band's spins are split.", "Coordinates of k are in the reciprocal axes of the conventional cell.", "The remaining notes are on the crystal's structure and ground state.", "r²SCAN leaves the 4f electron of trivalent Ce at the Fermi level, which can make an insulator a metal. A partly filled 4f shell has several states in r²SCAN, and a calculation can end in one that is up to 0.1 eV per atom above the lowest.", "r²SCAN+rVV10 puts Cu's and Ag's filled d levels too high, so such a compound's gap is typically 0.6 to 1.1 eV too narrow, and can close."], "caution": "The crystal's structure or ground state is in some doubt; see the notes after the results.", "values": {"r²SCAN_gap_without_the_coupling_eV": 0.4, "r²SCAN_gap_with_the_coupling_eV": 0.28, "valence_top_at": "Γ", "conduction_bottom_at": "zone-boundary point k = (0.5, 0.5, 0)", "valence_spin_splitting_meV": 0, "valence_spin_splitting_coefficient_α_eV_Å": 0, "conduction_spin_splitting_meV": 0, "conduction_spin_splitting_coefficient_α_eV_Å": 0}, "structure": {"cell": {"a": 15.452, "b": 4.273, "c": 8.092, "beta": 109.59}, "sites": [["Rb", "4i", 0.1346, 0, 0.57], ["Ag", "4i", 0.3183, 0, 0.0155], ["Ce", "2a", 0, 0, 0], ["Se", "4i", 0.1936, 0, 0.1926], ["Se", "4i", 0.4885, 0, 0.2352]], "relaxed_in": "r²SCAN+rVV10", "starting_structure": "a calculated one from the Alexandria database"}, "ground_state": {"method": "r²SCAN+rVV10", "program": "dft", "energy_above_hull_meV_per_atom": 0, "magnetic_order": "none"}, "notes_on_the_results": {"notes": ["Without the coupling, neither edge is a threefold level that lies clear of the other bands, so no split-off energy is given.", "The remaining notes are on the crystal's structure and ground state.", "Its Ce comes out tetravalent, with no moment, which is doubtful in a compound without N, O, F or Cl: in our tests Ce was trivalent in all 30 such compounds that had a gap and a measured structure, though most of their formulas ask for that. So the real crystal, if it exists, may have moments on Ce, and then a narrower gap or none, whatever the method's usual error."]}, "run_times": {"this_property": ["r²SCAN single point, 2 runs (9 atoms): 18 s (36 k-points) and 33 s (160 k-points) on 4 vCPUs (Intel Xeon).", "r²SCAN single point with band energies (9 atoms, 96 k-points, bands at 179 k-points): 10 s on 16 vCPUs (AMD EPYC).", "r²SCAN single point with band energies (9 atoms, 96 k-points, bands at 27 k-points): 28 s on 4 vCPUs (Intel Xeon).", "r²SCAN+SOC single point with band energies (9 atoms, 64 k-points, with a search for the band edges over many further k-points): 37 s on 16 vCPUs (Intel Xeon).", "Together these used 18 vCPU-minutes."]}}